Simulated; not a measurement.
{"material": "amorphous SiO₂/largely crystalline HfO₂ with an oxide layer of 75% Te and 25% Ga", "family": "dipole layers between amorphous silica and largely crystalline hafnia", "design": {"dopant": "Ga", "codopant": "Te", "share": 75}, "added_cations_1e14_per_cm2": {"Ga": 1.81, "Te": 5.44}, "method": "Learned potentials made this structure. NEP89 quenched the two films, and PET-MAD relaxed them, and then, with every mass set to 25 u, melted the middle of the stack at 5000 K, held it at 3200 K for 4.5 ps, cooled it to 1400 K in 9 ps and then to 100 K, and relaxed it. r²SCAN at 500 eV (PAW, Γ point, dipole correction) then relaxed it for up to 12 steps, towards 0.12 eV/Å. Atoms tagged 0 stayed where the potentials put them, and those tagged 2 moved as one body. The undoped stacks' and crystalline oxides' values were calculated beforehand in the DFT code, with the same PAW files. A threshold shift is the vacuum step of a blank, which is the same stack with a layer of HfO₂, less this stack's.", "check_against_measurements": "This method missed its check: for six elements, differences between mean shifts were 0.32 V off, where 0.25 was allowed and predicting no change gives 0.44. That supports a large change's direction, and not its size. The other quantities are unchecked. No measured shift was compared for Ga. No measured shift was compared for Te.", "limits": "There is no silicon channel, gate metal or fixed charge, and the layer was put at the interface by hand. The potentials have no explicit long-range electrostatics. PET-MAD's energies favour large dipoles more than r²SCAN's do, so it probably exaggerates differences between layers. The slab's free faces can set its gap. The melt's height is fixed by an assumed volume for each oxide, which the added thickness mostly repeats.", "note": "This is one small glass. Its step scatters from glass to glass by 0.6 to 1.2 V, depending on the layer, so only the mean of many is a prediction. A state's shares are as the DFT code divides it among the atoms, and another division would give other shares.", "zero_of_the_shifts": "The blank only adds HfO₂ to HfO₂, which should shift nothing, yet its vacuum step lies 0.26 ± 0.05 V from that of the stack with no layer, for an unknown cause. So the zero of these shifts is unsure by about that much, and those from the blank were mostly more negative than the measured ones.", "threshold_shift_of_all_cells_V": {"mean": -0.64, "standard_error": 0.068, "cells": 127, "mean_from_the_stack_with_no_layer": -0.374}, "r2SCAN": {"vacuum_step_hafnia_less_silica_eV": -1.934, "slab_gap_eV": 3.411, "highest_filled_state_shares": {"O": 0.91, "Si": 0.0, "Hf": 0.03, "Te": 0.06, "Ga": 0.0}, "lowest_empty_state_shares": {"O": 0.44, "Si": 0.03, "Hf": 0.02, "Te": 0.51, "Ga": 0.0}, "threshold_shift_V": -0.011, "largest_force_left_eV_per_angstrom": 0.119, "dopants": {"Ga": {"effective_coordination_number": 4.62, "oxygen_bond_angstrom": 1.905, "share_of_its_oxygens_on_Si": 0.4, "share_of_its_oxygens_on_Hf": 0.6}, "Te": {"effective_coordination_number": 3.32, "oxygen_bond_angstrom": 1.916, "share_of_its_oxygens_on_Si": 0.22, "share_of_its_oxygens_on_Hf": 0.67}}, "Si_O_Si_bridges": 43, "oxygens_on_one_Si": 10, "O_O_bonds": 0}, "structure_from_the_learned_potentials": {"cell_angstrom": [10.5, 10.5, 30.0], "elements": "O O O O O Si Si O Si Si Si Si O O O O O O Si O O O Si O Si Si O Si Si O O O O O O Si O O O O Si O O O O Si Si Si O O O Si Si Si O O O O O O O Si O O O Si O O Si Si O O Hf Hf O Hf Hf O Hf O O O O O Hf O O O O Hf O O Hf Hf Hf Hf Hf O Hf O O Hf Hf O O O O O O O O Hf O O Hf O Hf O O O O O Hf O O Hf O O O O O Hf O O O O Hf O Hf O O O Hf O O O Te O Te O Ga Te O Ga Te O O O O O O Te O Te O O O", "tags": "11100010101011010011110001001100010111001110101101010011110111000111000021212112221112111112212111112221211122222222222121111112212221112112122211111111111111111111111", "positions_angstrom": [[7.587, 0.412, 10.342], [1.483, 7.609, 10.034], [1.492, 9.104, 12.134], [3.056, 2.138, 5.429], [9.836, 2.84, 7.722], [6.588, 8.017, 8.679], [0.068, 4.939, 12.602], [6.633, 6.939, 7.475], [2.876, 8.234, 9.505], [5.746, 5.693, 6.987], [5.613, 3.429, 11.488], [9.728, 3.36, 6.168], [9.771, 9.456, 10.457], [10.032, 1.459, 17.749], [7.892, 8.933, 8.524], [3.706, 8.878, 13.404], [4.562, 0.267, 6.596], [6.863, 2.815, 7.662], [6.564, 6.494, 11.514], [3.835, 9.308, 18.903], [6.313, 2.101, 12.129], [6.452, 7.19, 10.049], [1.737, 2.535, 6.263], [1.404, 1.349, 7.339], [3.181, 6.99, 6.842], [1.141, 6.019, 10.096], [0.522, 5.616, 8.671], [4.098, 9.515, 7.463], [10.454, 9.651, 11.919], [1.585, 7.535, 14.487], [2.936, 9.624, 8.615], [5.341, 8.984, 8.352], [10.031, 4.957, 6.293], [0.063, 0.77, 12.197], [1.696, 6.51, 6.441], [0.466, 2.146, 11.448], [3.837, 8.449, 10.761], [2.4, 5.005, 10.489], [3.284, 7.019, 8.477], [5.412, 4.876, 8.348], [2.089, 8.829, 13.617], [0.344, 1.854, 9.859], [6.404, 4.853, 11.49], [1.871, 3.975, 7.031], [4.183, 3.82, 12.2], [6.883, 3.196, 6.067], [2.63, 4.047, 11.799], [4.684, 9.709, 17.549], [3.531, 8.483, 6.34], [7.418, 6.386, 15.657], [0.426, 2.668, 5.307], [4.683, 8.66, 12.104], [5.512, 3.273, 8.462], [0.095, 1.511, 8.294], [7.191, 0.919, 15.397], [10.139, 3.405, 12.105], [2.043, 2.534, 11.646], [0.029, 5.844, 11.244], [6.562, 4.777, 5.938], [5.621, 9.973, 11.92], [9.777, 8.844, 13.134], [8.665, 10.067, 9.405], [9.449, 0.382, 8.197], [4.343, 6.039, 6.262], [8.344, 2.953, 5.46], [6.856, 0.561, 11.829], [5.368, 2.882, 9.99], [5.382, 7.222, 12.398], [0.892, 5.282, 7.133], [4.426, 1.811, 6.22], [4.299, 2.592, 7.643], [5.72, 2.302, 5.372], [7.417, 1.809, 24.263], [0.591, 2.975, 20.499], [2.164, 0.666, 24.682], [0.177, 7.758, 20.598], [3.916, 1.816, 24.262], [5.709, 9.524, 20.97], [9.248, 10.451, 18.829], [2.161, 5.919, 24.69], [0.414, 3.069, 22.684], [9.164, 8.359, 24.632], [1.132, 3.649, 18.664], [8.874, 6.737, 20.63], [3.988, 2.984, 20.62], [5.669, 0.665, 24.686], [7.91, 0.182, 12.962], [5.642, 6.934, 20.808], [1.722, 10.183, 14.51], [7.353, 3.01, 20.553], [7.901, 1.274, 19.682], [0.412, 5.594, 22.876], [3.912, 7.069, 24.26], [0.319, 3.058, 16.838], [9.165, 9.727, 23.153], [5.561, 5.506, 19.214], [7.359, 8.041, 20.549], [3.895, 4.161, 19.055], [8.92, 5.663, 18.666], [5.658, 4.295, 21.051], [9.162, 5.917, 24.693], [0.413, 1.812, 24.263], [5.666, 9.73, 23.157], [3.455, 10.113, 16.508], [5.664, 5.921, 24.689], [2.241, 9.578, 20.99], [2.01, 6.481, 17.279], [0.297, 6.026, 19.42], [7.417, 0.344, 22.865], [5.664, 3.108, 24.637], [9.165, 3.104, 24.645], [2.163, 9.733, 23.154], [2.161, 8.36, 24.626], [0.413, 8.32, 22.673], [7.415, 7.066, 24.262], [0.413, 0.347, 22.867], [9.164, 4.476, 23.171], [7.424, 3.067, 22.684], [5.66, 8.362, 24.632], [5.576, 1.81, 20.524], [3.915, 8.321, 22.674], [9.265, 7.14, 17.474], [2.244, 5.553, 19.178], [2.148, 7.036, 20.701], [1.987, 1.952, 16.101], [7.618, 8.138, 16.996], [2.461, 1.722, 20.514], [7.419, 8.316, 22.676], [3.913, 5.594, 22.877], [7.975, 8.584, 14.861], [3.918, 0.347, 22.87], [5.664, 4.482, 23.168], [2.166, 3.107, 24.637], [5.466, 0.554, 17.995], [9.256, 3.784, 20.869], [5.296, 5.184, 17.09], [0.412, 7.068, 24.259], [9.216, 4.182, 17.32], [3.936, 8.069, 20.514], [9.163, 0.66, 24.683], [9.123, 9.307, 20.986], [7.416, 5.593, 22.876], [2.161, 4.48, 23.166], [3.916, 3.069, 22.68], [1.112, 4.595, 15.627], [9.36, 2.488, 15.372], [7.806, 2.51, 16.434], [3.934, 6.696, 19.017], [5.935, 5.33, 15.37], [7.454, 9.298, 18.935], [6.234, 0.291, 19.647], [8.733, 10.389, 14.755], [0.425, 9.133, 19.075], [8.832, 7.303, 13.654], [3.084, 0.847, 15.147], [8.757, 9.85, 16.894], [9.79, 5.716, 13.756], [2.148, 4.265, 21.041], [1.711, 4.768, 12.954], [5.589, 8.573, 16.898], [7.926, 6.905, 12.169], [1.824, 0.131, 19.456], [0.182, 0.986, 20.158], [2.319, 5.982, 15.534], [7.082, 6.804, 18.685], [6.789, 3.609, 15.18], [7.246, 4.257, 19.042]]}, "structure_after_r2SCAN": {"cell_angstrom": [10.5, 10.5, 30.0], "elements": "O O O O O Si Si O Si Si Si Si O O O O O O Si O O O Si O Si Si O Si Si O O O O O O Si O O O O Si O O O O Si Si Si O O O Si Si Si O O O O O O O Si O O O Si O O Si Si O O Hf Hf O Hf Hf O Hf O O O O O Hf O O O O Hf O O Hf Hf Hf Hf Hf O Hf O O Hf Hf O O O O O O O O Hf O O Hf O Hf O O O O O Hf O O Hf O O O O O Hf O O O O Hf O Hf O O O Hf O O O Te O Te O Ga Te O Ga Te O O O O O O Te O Te O O O", "tags": "11100010101011010011110001001100010111001110101101010011110111000111000021212112221112111112212111112221211122222222222121111112212221112112122211111111111111111111111", "positions_angstrom": [[7.614, 0.455, 10.285], [1.514, 7.599, 10.058], [1.576, 9.179, 12.074], [3.056, 2.138, 5.429], [9.836, 2.84, 7.722], [6.588, 8.017, 8.679], [0.125, 4.941, 12.594], [6.633, 6.939, 7.475], [2.892, 8.234, 9.507], [5.746, 5.693, 6.987], [5.65, 3.443, 11.476], [9.728, 3.36, 6.168], [9.787, 9.456, 10.437], [10.414, 1.644, 17.652], [7.892, 8.933, 8.524], [3.8, 8.965, 13.354], [4.562, 0.267, 6.596], [6.863, 2.815, 7.662], [6.615, 6.503, 11.524], [4.146, 9.475, 18.75], [6.355, 2.116, 12.112], [6.512, 7.209, 10.064], [1.737, 2.535, 6.263], [1.404, 1.349, 7.339], [3.181, 6.99, 6.842], [1.166, 6.008, 10.086], [0.522, 5.616, 8.671], [4.098, 9.515, 7.463], [10.503, 9.638, 11.884], [1.72, 7.599, 14.4], [2.936, 9.624, 8.615], [5.341, 8.984, 8.352], [10.031, 4.957, 6.293], [0.112, 0.761, 12.174], [1.696, 6.51, 6.441], [0.514, 2.142, 11.437], [3.891, 8.444, 10.734], [2.433, 4.991, 10.444], [3.284, 7.019, 8.477], [5.412, 4.876, 8.348], [2.181, 8.917, 13.548], [0.369, 1.859, 9.849], [6.444, 4.863, 11.48], [1.871, 3.975, 7.031], [4.223, 3.832, 12.188], [6.883, 3.196, 6.067], [2.673, 4.041, 11.757], [4.988, 9.866, 17.388], [3.531, 8.483, 6.34], [7.77, 6.589, 15.386], [0.426, 2.668, 5.307], [4.759, 8.682, 12.056], [5.512, 3.273, 8.462], [0.095, 1.511, 8.294], [7.457, 1.182, 15.262], [10.203, 3.4, 12.104], [2.096, 2.523, 11.624], [0.055, 5.824, 11.226], [6.562, 4.777, 5.938], [5.709, 9.978, 11.863], [9.88, 8.796, 13.101], [8.676, 10.064, 9.39], [9.449, 0.382, 8.197], [4.343, 6.039, 6.262], [8.344, 2.953, 5.46], [6.916, 0.593, 11.776], [5.378, 2.886, 9.99], [5.413, 7.229, 12.388], [0.892, 5.282, 7.133], [4.426, 1.811, 6.22], [4.299, 2.592, 7.643], [5.72, 2.302, 5.372], [7.799, 1.98, 24.105], [0.97, 3.138, 20.342], [2.546, 0.836, 24.525], [0.568, 7.953, 20.429], [4.298, 1.987, 24.105], [6.072, 9.709, 20.81], [9.61, 10.646, 18.688], [2.543, 6.09, 24.533], [0.795, 3.24, 22.526], [9.546, 8.53, 24.474], [1.485, 3.848, 18.513], [9.272, 6.922, 20.463], [4.358, 3.176, 20.456], [6.05, 0.836, 24.528], [8.014, 0.23, 12.864], [6.024, 7.11, 20.668], [1.867, 10.256, 14.478], [7.734, 3.196, 20.396], [8.26, 1.459, 19.534], [0.793, 5.765, 22.718], [4.293, 7.24, 24.102], [0.663, 3.216, 16.702], [9.546, 9.898, 22.996], [5.947, 5.689, 19.068], [7.738, 8.208, 20.407], [4.283, 4.342, 18.877], [9.303, 5.88, 18.463], [6.033, 4.47, 20.894], [9.543, 6.088, 24.535], [0.795, 1.983, 24.106], [6.047, 9.901, 23.0], [3.776, 10.281, 16.334], [6.045, 6.092, 24.532], [2.598, 9.755, 20.825], [2.488, 6.605, 17.075], [0.682, 6.282, 19.172], [7.798, 0.515, 22.707], [6.045, 3.278, 24.48], [9.547, 3.275, 24.488], [2.545, 9.904, 22.996], [2.542, 8.531, 24.468], [0.795, 8.491, 22.515], [7.796, 7.237, 24.105], [0.795, 0.518, 22.71], [9.545, 4.647, 23.013], [7.805, 3.238, 22.526], [6.042, 8.532, 24.474], [5.941, 1.998, 20.333], [4.296, 8.492, 22.516], [9.575, 7.33, 17.219], [2.62, 5.739, 18.993], [2.522, 7.203, 20.543], [2.29, 2.094, 15.907], [7.918, 8.372, 16.878], [2.856, 1.888, 20.316], [7.8, 8.487, 22.518], [4.295, 5.764, 22.719], [8.065, 8.856, 14.8], [4.299, 0.518, 22.712], [6.046, 4.652, 23.01], [2.548, 3.278, 24.48], [5.796, 0.694, 17.827], [9.644, 3.951, 20.723], [5.782, 5.358, 16.918], [0.794, 7.239, 24.102], [9.551, 4.364, 17.151], [4.304, 8.24, 20.364], [9.544, 0.831, 24.526], [9.504, 9.491, 20.826], [7.798, 5.764, 22.718], [2.543, 4.651, 23.009], [4.298, 3.24, 22.523], [1.396, 4.764, 15.53], [9.683, 2.654, 15.247], [8.108, 2.775, 16.237], [4.324, 6.875, 18.875], [6.26, 5.536, 15.164], [7.803, 9.484, 18.803], [6.583, 0.47, 19.472], [8.916, 10.569, 14.615], [0.791, 9.32, 18.9], [8.876, 7.304, 13.742], [3.29, 0.923, 14.942], [9.044, 10.089, 16.761], [9.888, 5.724, 13.757], [2.523, 4.434, 20.871], [1.777, 4.784, 12.908], [5.869, 8.688, 16.781], [7.943, 6.883, 12.26], [2.193, 0.304, 19.279], [0.572, 1.148, 20.029], [2.609, 6.108, 15.313], [7.456, 7.001, 18.542], [7.144, 3.856, 14.921], [7.648, 4.462, 18.914]]}, "run_times": ["melt and quench of 2 cells with the learned potential PET-MAD, 64 runs (167 atoms): 2,304 to 5,700 s each on 4 vCPUs (AMD EPYC, Intel Xeon).", "r²SCAN relaxation, 128 runs (167 atoms): 124 to 1,288 s each on 16 vCPUs (AMD EPYC, Intel Xeon).", "HSE06 single point, 3 runs (167 atoms): 437 to 602 s each on 16 vCPUs (AMD EPYC)."]}